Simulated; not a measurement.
{"material": "amorphous Si₈₁La₁₉ oxynitride with 16% N", "family": "silicate, aluminate and oxynitride glasses", "design": {"Al": 0, "Mg": 0, "Sr": 0, "La": 19, "Y": 0, "Sc": 0, "Ta": 0, "Ti": 0, "nitrogen": 16}, "nominal_atomic_percent": {"Si": 29.31, "La": 6.87, "O": 53.61, "N": 10.21}, "method": "A learned potential (a NEP fitted to r²SCAN) cooled 16 melts of about 398 atoms from 4058 K at 7 K/ps in LAMMPS. Anions were kept from pairing in the melts, and any percentage of N in the name is of the anions. The densities and neighbours are the potential's, at 300 K, over the 16 that stayed amorphous. The mean coordination counts the anions around a cation, which lie within 3.2 Å of La and 2.1 Å of Si, or 0.1 Å more for nitrogen. The neighbours are counted in the same way. The rest are means over small cells, which the potential quenched faster. r²SCAN in the DFT code relaxed the atoms without spin, in a cell whose volume the potential had set, and HSE06 was run on the result. A gap lies between a cell's highest filled and lowest empty levels at Γ, so tail and defect states count. The formation energy is from the elements' crystals and O₂ and N₂ molecules, with no correction. The quench is many orders of magnitude faster than any real melt's, and the glass has no hydrogen or pores, so a deposited film may be denser or lighter. This composition may crystallise, unmix or lose nitrogen when it is really melted.", "check_against_measurements": {"summary": "This method's density was compared with 56 measurements on bulk silicate, aluminate and oxynitride glasses, of which 23 were new after the potential's last refit. It was 4% low on average and 11% low at worst, in the only glass with Ta, and a change between two glasses was off by 3.7% (root mean square). Only one glass had Ti, and every one with nitrogen also had Mg, Sr, Sc, Y or La. The number density is the same quantity over the known mean mass, so it has the same errors. No deposited film was compared, and nor was any gap, formation energy or coordination number.", "properties": {"density": {"bar": "met", "least_change_taken_as_resolved": "8%"}, "number density": {"bar": "met", "least_change_taken_as_resolved": "8%"}}}, "density_g_per_cm3": {"mean": 3.243, "standard_error": 0.011}, "atoms_per_nm3": {"mean": 70.287, "standard_error": 0.241}, "mean_coordination": {"mean": 4.526, "standard_error": 0.007}, "formation_energy_ev_per_atom": {"mean": -2.725, "standard_error": 0.014}, "r2scan_gap_ev": {"mean": 3.473, "standard_error": 0.127}, "hse06_gap_ev": {"mean": 4.694, "standard_error": 0.084}, "each_glass_density_g_per_cm3": [3.271, 3.32, 3.229, 3.281, 3.271, 3.246, 3.167, 3.268, 3.258, 3.286, 3.172, 3.187, 3.211, 3.273, 3.188, 3.261], "neighbours": {"La": {"O": {"number": 5.747, "distance_angstrom": 2.583}, "N": {"number": 1.009, "distance_angstrom": 2.669}}, "Si": {"O": {"number": 3.124, "distance_angstrom": 1.639}, "N": {"number": 0.879, "distance_angstrom": 1.722}}}, "small_cells": {"asked": 6, "relaxed": 6, "with_hse06": 6, "whose_relaxation_ended_early": 0, "with_crystalline_order": 0}, "run_times": ["a learned potential's quench at 7 K/ps in LAMMPS, 4 melts to a run, 4 runs (398 to 401 atoms): 2,347 to 4,456 s each on 4 vCPUs (AMD EPYC).", "a learned potential's quench of 6 small cells in LAMMPS (80 atoms): 271 s on 4 vCPUs (AMD EPYC).", "r²SCAN relaxation, 6 runs (80 to 83 atoms): 36 to 140 s each on 16 vCPUs (Intel Xeon).", "r²SCAN single point, 6 runs (80 to 83 atoms): 7 to 24 s each on 16 vCPUs (Intel Xeon).", "HSE06 single point, 6 runs (80 to 83 atoms): 11 to 31 s each on 16 vCPUs (AMD EPYC, Intel Xeon)."]}